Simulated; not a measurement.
{"material": "amorphous Sb₅₀Se₅₀", "nominal_atomic_percent": {"Sb": 50.0, "Se": 50.0}, "how_its_cells_were_made": "A learned potential (a NEP) cooled 6 melts of about 100 atoms (starting temperature 1200 K) at 0.7 K/ps, under 0.3 GPa, and another, PET-MAD, annealed them. VASP, in r²SCAN+rVV10 without spin, then relaxed each glass's atoms and volume at 0 K. The melts were cooled under a load, which was chosen to bring six trial glasses near their measured densities. So fast a quench leaves more disorder than a real glass has, and the composition may really crystallise or unmix.", "remarks": ["Some of these results are doubtful; see the notes after them."], "cell": "Number 3 of 5. One cell's values scatter about the glass's.", "atoms_in_the_cell": {"Sb": 50, "Se": 50}, "structure": {"method": "A learned potential's quench, last relaxed in r²SCAN+rVV10 by our DFT code.", "cubic_cell_side_angstrom": 14.544, "positions_angstrom": {"Sb": [[8.75, 7.07, 3.39], [11.01, 11.44, 0.27], [7.25, 12.24, 9.71], [6.02, 7.47, 5.43], [13.24, 4.15, 6.05], [6.42, 9.97, 11.27], [6.45, 5.38, 7.43], [8.12, 0.12, 6.1], [3.39, 8.31, 6.33], [3.37, 1.65, 14.5], [0.56, 3.52, 13.78], [12.03, 3.46, 1.56], [6.12, 3.14, 12.09], [10.32, 11.58, 6.9], [1.86, 1.41, 3.57], [12.95, 2.93, 12.01], [8.81, 14.2, 12.59], [5.08, 1.86, 8.18], [3.05, 9.08, 11.88], [2.27, 9.9, 2.01], [11.93, 1.04, 14.08], [7.03, 10.37, 7.41], [9.7, 8.52, 9.42], [6.98, 8.82, 0.26], [4.94, 6.02, 3.15], [14.26, 12.87, 6.87], [14.0, 5.66, 2.35], [3.27, 7.25, 9.02], [12.36, 8.08, 6.11], [13.97, 9.86, 4.41], [3.5, 5.88, 13.11], [4.29, 7.97, 1.12], [11.02, 7.31, 1.51], [4.14, 12.91, 2.83], [8.05, 9.81, 2.8], [1.08, 1.7, 9.04], [13.81, 13.17, 2.49], [12.11, 0.16, 9.58], [9.21, 2.91, 7.44], [11.92, 5.36, 8.37], [0.14, 11.32, 13.42], [2.54, 12.92, 10.9], [11.57, 7.02, 12.16], [6.27, 1.99, 2.39], [0.37, 7.59, 9.06], [3.6, 1.72, 11.58], [8.38, 12.69, 0.54], [9.82, 3.47, 3.5], [4.25, 11.02, 6.68], [2.67, 4.72, 5.74]], "Se": [[0.38, 13.64, 0.17], [10.22, 8.53, 13.9], [5.93, 3.2, 6.04], [3.23, 10.67, 9.74], [13.96, 5.31, 10.0], [11.82, 5.96, 4.69], [7.16, 5.74, 1.75], [2.0, 13.29, 4.24], [0.53, 6.1, 6.37], [12.15, 12.5, 5.31], [5.8, 0.6, 0.23], [11.26, 13.6, 1.82], [10.03, 9.05, 5.67], [1.46, 4.21, 3.04], [4.36, 4.06, 0.28], [10.84, 3.25, 9.44], [13.08, 12.3, 9.13], [2.15, 2.16, 6.1], [1.3, 8.12, 3.65], [9.3, 6.5, 10.94], [11.28, 13.49, 12.29], [10.96, 2.22, 5.5], [6.68, 8.34, 9.08], [0.55, 10.34, 6.72], [5.52, 5.6, 11.5], [2.02, 4.2, 11.72], [4.94, 10.79, 4.12], [14.37, 0.82, 11.26], [0.19, 6.0, 14.35], [13.84, 1.08, 3.37], [10.49, 5.02, 0.17], [8.71, 1.22, 2.73], [12.06, 9.0, 10.58], [4.89, 13.85, 11.48], [10.67, 10.14, 2.53], [8.98, 5.33, 6.6], [8.97, 10.55, 11.1], [14.49, 9.54, 0.74], [7.1, 2.52, 9.72], [0.59, 8.48, 11.67], [3.43, 4.76, 8.37], [5.38, 0.25, 4.14], [2.31, 13.98, 8.49], [5.96, 14.05, 7.49], [8.45, 12.28, 5.17], [9.69, 14.11, 8.17], [2.77, 11.16, 13.53], [13.49, 1.29, 7.58], [9.48, 1.9, 13.68], [6.46, 11.29, 13.95]]}}, "density": {"method": "The volume that VASP's r²SCAN+rVV10 gave after the learned potential's quench.", "known_error": "It was about 4% under the measured density in 32 chalcogenide glasses and films.", "g_per_cm3": 5.42}, "thermal_conductivity": {"method": "Calculated by the harmonic theory of Allen and Feldman, in r²SCAN+rVV10 without spin, by our plane-wave PAW DFT code. That relaxed the cell's atoms again at its volume, to 0.003 eV/Å, and found its force constants by perturbation theory, at 300 eV and Γ. They were interpolated to 4×4×4 wavevectors, with the long-ranged forces of the Born charges. A mode's diffusivity sums its couplings to the others by the heat flux, and we gave that sum's delta function a Gaussian's standard deviation of 0.32 meV, which is four spacings of the lower half of the modes. The modes have Bose–Einstein statistics, and the structure is frozen at every temperature. Anharmonicity, the long free paths of sound waves, any electrons' heat and a film's interfaces are left out.", "known_error": "It usually reads low, and it failed its check on changes. For about 35 chalcogenide glasses and films at room temperature, it gave a median of about 0.75 of the measured value, and 0.6 to 1.15 for eight in ten. Most bulk selenides read about 0.7, as did Ge₂Sb₂Te₅, the best-measured film, while one laboratory's films and two Te-rich glasses mostly read high. It followed the changes among bulk Ge–Ga–Se glasses, but among like tellurides it did worse than assuming none. Other temperatures are unchecked, and many such glasses soften or crystallise below 600 K.", "at_300_k_w_per_m_k": 0.167, "along_x_y_and_z_at_300_k_w_per_m_k": [0.179, 0.158, 0.163], "by_temperature_w_per_m_k": {"100 K": 0.15, "150 K": 0.16, "200 K": 0.164, "250 K": 0.166, "300 K": 0.167, "400 K": 0.168, "500 K": 0.168, "600 K": 0.169}}, "dielectric_response": {"method": "Perturbation theory in r²SCAN+rVV10 by our DFT code, on one shifted k-point, with the ions' part from the harmonic modes at Γ. One soft mode can dominate that part in a cell.", "known_error": "These weren't checked against measurements, and defect levels in a quenched cell's gap can inflate them. In 99 chalcogenide cells the electronic constant was a median 6% above that of a method in VASP, and the static one 9%. In this cell, the program warned that the k-points may be too few for this response.", "electronic_dielectric_constant": 13.6, "static_dielectric_constant": 28.9, "mean_born_charges_e": {"Sb": 2.29, "Se": -2.29}}, "notes_on_the_results": {"remarks": ["1 of the 6 melts ended with crystallites or stacked layers, and is left out."]}, "run_times": ["r²SCAN+rVV10 relaxation, perturbation theory with a field and Allen–Feldman sums in our DFT code (100 atoms): 1,116 s on 16 vCPUs (AMD EPYC)."]}